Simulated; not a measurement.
{"material": "amorphous SiO₂/largely crystalline HfO₂ with an oxide layer of 50% Dy and 50% Hg", "family": "dipole layers between amorphous silica and largely crystalline hafnia", "design": {"dopant": "Hg", "codopant": "Dy", "share": 50}, "added_cations_1e14_per_cm2": {"Dy": 3.63, "Hg": 3.63}, "method": "Learned potentials made this structure. NEP89 quenched the two films, and PET-MAD relaxed them, and then, with every mass set to 25 u, melted the middle of the stack at 5000 K, held it at 3200 K for 4.5 ps, cooled it to 1400 K in 9 ps and then to 100 K, and relaxed it. r²SCAN in our DFT code at 500 eV (PAW, Γ point, dipole correction) then relaxed it for up to 12 steps, towards 0.12 eV/Å. Atoms tagged 0 stayed where the potentials put them, and those tagged 2 moved as one body. The undoped stacks' and crystalline oxides' values were calculated beforehand in our DFT code, with the same PAW files. A threshold shift is the vacuum step of a blank, which is the same stack with a layer of HfO₂, less this stack's. The learned potential is poor for open 4f shells, so it melted Y in place of Dy, and only the DFT relaxation tells the two apart. There Dy is trivalent, with its 4f electrons held in the core, so their levels are left out of the gap.", "check_against_measurements": "This method missed its check: for six elements, differences between mean shifts were 0.32 V off, where 0.25 was allowed and predicting no change gives 0.44. That supports a large change's direction, and not its size. The other quantities are unchecked. Measured with Dy alone, in other stacks: about −0.25 V from a 1 nm cap, of which an unknown share reached the interface (Van Elshocht et al., Journal of Vacuum Science and Technology B 27, 209, 2009). No measured shift was compared for Hg.", "limits": "There is no silicon channel, gate metal or fixed charge, and the layer was put at the interface by hand. The potentials have no explicit long-range electrostatics. PET-MAD's energies favour large dipoles more than r²SCAN's do, so it probably exaggerates differences between layers. The slab's free faces can set its gap. The melt's height is fixed by an assumed volume for each oxide, which the added thickness mostly repeats.", "note": "This is one small glass. Its step scatters from glass to glass by 0.6 to 1.2 V, depending on the layer, so only the mean of many is a prediction. A state's shares are as our DFT code divides it among the atoms, and another division would give other shares.", "caution": "Some of these results are doubtful; see the notes after them.", "zero_of_the_shifts": "The blank only adds HfO₂ to HfO₂, which should shift nothing, yet its vacuum step lies 0.26 ± 0.05 V from that of the stack with no layer, for an unknown cause. So the zero of these shifts is unsure by about that much, and those from the blank were mostly more negative than the measured ones.", "r2SCAN": {"vacuum_step_hafnia_less_silica_eV": -0.901, "slab_gap_eV": 2.584, "highest_filled_state_shares": {"Si": 0.0, "O": 0.95, "Hf": 0.05, "Hg": 0.0, "Dy": 0.0}, "lowest_empty_state_shares": {"Si": 0.02, "O": 0.52, "Hf": 0.03, "Hg": 0.41, "Dy": 0.02}, "threshold_shift_V": 0.05, "largest_force_left_eV_per_angstrom": 0.104, "dopants": {"Dy": {"effective_coordination_number": 4.84, "oxygen_bond_angstrom": 2.226, "share_of_its_oxygens_on_Si": 0.41, "share_of_its_oxygens_on_Hf": 0.64}, "Hg": {"effective_coordination_number": 2.45, "oxygen_bond_angstrom": 2.077, "share_of_its_oxygens_on_Si": 0.5, "share_of_its_oxygens_on_Hf": 0.38}}, "Si_O_Si_bridges": 43, "oxygens_on_one_Si": 10, "O_O_bonds": 0}, "structure_from_the_learned_potentials": {"cell_angstrom": [10.5, 10.5, 29.0], "elements": "Si O Si O O O O O O Si O O O O Si Si O Si O Si O O O O Si O Si Si O O Si O O Si Si Si O O O Si O Si O O O Si Si Si Si O O O O O O O O O O O Si Si O O Si O O Si O O O O O O O Hf Hf O O Hf O O O Hf O O Hf O Hf O O Hf O Hf O O Hf Hf O O Hf O O Hf O O O O Hf Hf Hf O O O O O Hf O Hf O O O O O O O O Hf Hf O O O Hf Hf Hf O O O O O O Hf Hf O O O Hg Dy O Hg Dy O O Hg O Hg Dy O O O Dy O", "tags": "000101000011010100011110011110011111011001010010000110010001110111100011112121111121212121212111112212112121222211122122222112111221221212221222111111111111111111", "positions_angstrom": [[9.522, 5.212, 6.451], [1.116, 10.161, 7.662], [8.882, 2.516, 6.444], [2.317, 8.805, 10.904], [2.77, 6.05, 5.619], [6.746, 3.897, 14.136], [8.828, 3.955, 5.668], [6.67, 3.954, 9.017], [2.35, 8.626, 5.737], [1.227, 9.735, 6.072], [0.657, 7.959, 12.839], [9.642, 5.915, 12.445], [7.623, 1.512, 6.177], [4.751, 8.234, 10.16], [9.323, 7.994, 6.391], [3.354, 4.448, 9.205], [2.025, 3.406, 5.356], [4.542, 7.228, 8.902], [2.175, 1.933, 7.407], [2.741, 10.355, 10.965], [9.009, 0.858, 10.852], [0.536, 1.596, 9.482], [1.401, 0.525, 11.652], [5.944, 7.46, 8.083], [6.15, 8.318, 6.703], [4.26, 10.412, 11.533], [9.769, 7.333, 13.428], [9.741, 7.682, 9.497], [2.891, 0.435, 9.47], [8.635, 5.38, 7.819], [1.447, 2.0, 5.95], [4.876, 5.76, 13.269], [6.346, 1.921, 10.768], [6.433, 5.428, 13.61], [8.471, 5.716, 11.26], [0.081, 1.367, 11.033], [1.71, 0.561, 5.229], [4.271, 3.151, 9.566], [3.028, 6.88, 14.601], [3.375, 7.465, 6.187], [9.518, 6.581, 5.609], [5.445, 9.258, 11.226], [7.717, 8.217, 6.283], [4.278, 5.764, 9.524], [3.365, 7.484, 7.813], [2.111, 4.739, 6.333], [1.501, 7.61, 11.499], [8.258, 4.146, 8.794], [6.875, 0.624, 7.344], [3.033, 4.495, 7.628], [9.944, 7.774, 7.897], [5.732, 8.637, 12.674], [10.485, 2.602, 12.038], [5.924, 9.937, 6.796], [8.842, 2.826, 8.042], [9.488, 9.179, 9.98], [4.935, 7.755, 5.732], [0.576, 4.932, 6.831], [10.242, 9.147, 5.703], [0.544, 7.048, 10.29], [8.269, 10.246, 9.864], [5.783, 2.655, 9.445], [5.98, 1.523, 8.336], [8.463, 6.889, 10.159], [3.255, 5.85, 13.37], [8.862, 4.406, 10.337], [8.546, 8.29, 13.02], [1.67, 0.915, 8.559], [10.326, 1.927, 6.073], [8.086, 10.448, 8.189], [2.039, 4.321, 10.085], [2.508, 6.421, 11.988], [8.652, 4.973, 16.576], [2.98, 7.424, 17.335], [1.361, 4.688, 23.766], [3.063, 7.025, 19.296], [8.367, 6.133, 22.236], [2.585, 4.399, 13.46], [8.341, 1.359, 20.087], [10.321, 7.473, 19.494], [4.231, 9.941, 15.182], [1.462, 1.039, 20.093], [6.61, 2.298, 21.76], [10.136, 1.674, 19.217], [1.355, 2.245, 23.704], [7.246, 8.824, 16.025], [3.11, 3.541, 23.343], [4.794, 3.237, 19.587], [6.611, 3.548, 23.347], [9.511, 2.619, 17.368], [4.864, 9.939, 23.763], [2.609, 10.449, 16.027], [10.108, 7.54, 21.745], [5.351, 4.775, 18.406], [8.974, 8.053, 17.89], [7.121, 5.56, 12.117], [8.007, 9.96, 17.63], [8.106, 6.916, 16.467], [6.614, 10.267, 21.95], [8.367, 9.945, 23.761], [6.411, 1.912, 19.509], [3.114, 5.012, 21.951], [5.0, 6.194, 20.068], [6.568, 7.597, 19.636], [10.111, 10.267, 21.939], [4.8, 0.748, 20.158], [3.109, 2.29, 21.755], [1.574, 8.631, 19.487], [4.865, 0.882, 22.241], [10.114, 8.794, 23.329], [1.362, 0.879, 22.228], [10.103, 2.294, 21.749], [7.041, 3.634, 18.573], [6.866, 6.455, 14.762], [4.393, 8.584, 19.46], [8.363, 2.252, 23.712], [4.865, 6.13, 22.24], [1.327, 6.142, 20.165], [3.116, 8.793, 23.333], [6.625, 7.546, 21.754], [3.118, 7.539, 21.75], [3.116, 10.263, 21.942], [4.858, 4.691, 23.771], [8.407, 6.692, 20.09], [1.958, 1.724, 15.327], [1.364, 7.497, 23.698], [9.871, 7.017, 15.009], [3.124, 10.152, 19.604], [10.47, 4.438, 17.358], [8.374, 7.502, 23.711], [6.614, 5.018, 21.957], [9.834, 0.103, 18.078], [8.362, 0.886, 22.234], [1.364, 6.125, 22.232], [1.538, 7.09, 16.103], [4.857, 2.248, 23.717], [0.712, 3.48, 18.981], [4.87, 7.498, 23.709], [8.364, 4.696, 23.768], [10.113, 5.012, 21.947], [6.847, 1.163, 17.628], [6.62, 8.795, 23.339], [10.11, 3.542, 23.339], [1.365, 9.939, 23.754], [1.271, 9.022, 15.801], [7.072, 9.43, 19.235], [10.47, 1.622, 15.094], [2.665, 3.535, 19.934], [1.286, 4.799, 15.946], [8.416, 10.082, 13.905], [7.438, 3.006, 16.454], [5.198, 3.909, 16.567], [0.352, 6.419, 17.792], [3.23, 3.804, 15.858], [6.85, 9.786, 10.525], [6.58, 2.767, 12.486], [1.036, 4.404, 11.866], [6.524, 6.542, 17.84], [8.429, 1.359, 14.895], [3.299, 5.081, 18.523], [5.321, 8.251, 14.695], [3.056, 0.433, 17.847]]}, "structure_after_r2SCAN": {"cell_angstrom": [10.5, 10.5, 29.0], "elements": "Si O Si O O O O O O Si O O O O Si Si O Si O Si O O O O Si O Si Si O O Si O O Si Si Si O O O Si O Si O O O Si Si Si Si O O O O O O O O O O O Si Si O O Si O O Si O O O O O O O Hf Hf O O Hf O O O Hf O O Hf O Hf O O Hf O Hf O O Hf Hf O O Hf O O Hf O O O O Hf Hf Hf O O O O O Hf O Hf O O O O O O O O Hf Hf O O O Hf Hf Hf O O O O O O Hf Hf O O O Hg Dy O Hg Dy O O Hg O Hg Dy O O O Dy O", "tags": "000101000011010100011110011110011111011001010010000110010001110111100011112121111121212121212111112212112121222211122122222112111221221212221222111111111111111111", "positions_angstrom": [[9.522, 5.212, 6.451], [1.116, 10.161, 7.662], [8.882, 2.516, 6.444], [2.211, 8.847, 10.807], [2.77, 6.05, 5.619], [6.76, 4.043, 13.996], [8.828, 3.955, 5.668], [6.67, 3.954, 9.017], [2.35, 8.626, 5.737], [1.227, 9.735, 6.072], [0.586, 7.92, 12.756], [9.483, 5.962, 12.355], [7.623, 1.512, 6.177], [4.705, 8.254, 10.141], [9.323, 7.994, 6.391], [3.349, 4.446, 9.202], [2.025, 3.406, 5.356], [4.542, 7.228, 8.902], [2.175, 1.933, 7.407], [2.704, 10.375, 10.957], [8.982, 0.851, 10.843], [0.509, 1.574, 9.464], [1.372, 0.547, 11.656], [5.944, 7.46, 8.083], [6.15, 8.318, 6.703], [4.217, 10.408, 11.523], [9.613, 7.414, 13.248], [9.682, 7.689, 9.471], [2.894, 0.476, 9.475], [8.635, 5.38, 7.819], [1.447, 2.0, 5.95], [4.715, 5.564, 13.019], [6.345, 1.892, 10.743], [6.275, 5.501, 13.41], [8.35, 5.768, 11.163], [0.054, 1.366, 11.015], [1.71, 0.561, 5.229], [4.271, 3.158, 9.568], [2.948, 6.87, 14.398], [3.375, 7.465, 6.187], [9.518, 6.581, 5.609], [5.4, 9.262, 11.217], [7.717, 8.217, 6.283], [4.271, 5.764, 9.521], [3.365, 7.484, 7.813], [2.111, 4.739, 6.333], [1.437, 7.627, 11.407], [8.258, 4.146, 8.794], [6.875, 0.624, 7.344], [3.033, 4.495, 7.628], [9.944, 7.774, 7.897], [5.654, 8.638, 12.665], [10.417, 2.624, 11.984], [5.924, 9.937, 6.796], [8.842, 2.826, 8.042], [9.465, 9.179, 9.979], [4.935, 7.755, 5.732], [0.576, 4.932, 6.831], [10.242, 9.147, 5.703], [0.462, 7.006, 10.243], [8.241, 10.241, 9.864], [5.777, 2.655, 9.443], [5.98, 1.523, 8.336], [8.365, 6.914, 10.042], [3.135, 5.816, 13.183], [8.863, 4.441, 10.319], [8.458, 8.366, 12.707], [1.67, 0.915, 8.559], [10.326, 1.927, 6.073], [8.086, 10.448, 8.189], [1.994, 4.297, 10.011], [2.462, 6.446, 11.808], [8.328, 5.127, 16.348], [2.706, 7.688, 16.983], [0.99, 4.816, 23.371], [2.721, 7.177, 18.928], [7.996, 6.261, 21.84], [2.35, 4.421, 13.254], [7.982, 1.467, 19.679], [9.986, 7.598, 19.137], [3.842, 10.081, 14.75], [1.1, 1.154, 19.698], [6.239, 2.425, 21.365], [9.801, 1.816, 18.846], [0.984, 2.372, 23.308], [6.933, 8.988, 15.755], [2.739, 3.668, 22.947], [4.4, 3.384, 19.172], [6.24, 3.675, 22.951], [9.208, 2.748, 16.968], [4.494, 10.066, 23.367], [2.221, 10.539, 15.625], [9.737, 7.668, 21.35], [4.99, 4.914, 17.998], [8.673, 8.216, 17.596], [6.958, 5.626, 11.919], [7.682, 10.122, 17.336], [7.841, 7.05, 16.188], [6.244, 10.395, 21.554], [7.996, 10.073, 23.365], [6.039, 2.071, 19.145], [2.744, 5.139, 21.555], [4.625, 6.31, 19.68], [6.202, 7.722, 19.262], [9.74, 10.394, 21.544], [4.431, 0.897, 19.758], [2.738, 2.418, 21.359], [1.219, 8.755, 19.137], [4.494, 1.009, 21.845], [9.743, 8.922, 22.933], [0.991, 1.006, 21.832], [9.732, 2.422, 21.353], [6.685, 3.79, 18.237], [6.619, 6.606, 14.505], [4.051, 8.725, 19.118], [7.992, 2.38, 23.317], [4.494, 6.257, 21.844], [0.993, 6.231, 19.78], [2.745, 8.92, 22.937], [6.254, 7.673, 21.358], [2.747, 7.666, 21.355], [2.745, 10.391, 21.547], [4.488, 4.818, 23.375], [8.039, 6.793, 19.708], [1.571, 1.846, 14.995], [0.993, 7.625, 23.303], [9.591, 7.128, 14.822], [2.772, 10.295, 19.214], [10.172, 4.578, 17.002], [8.003, 7.629, 23.316], [6.242, 5.145, 21.562], [9.531, 0.253, 17.701], [7.991, 1.013, 21.839], [0.992, 6.252, 21.836], [1.295, 7.166, 15.775], [4.486, 2.375, 23.321], [0.368, 3.616, 18.622], [4.498, 7.626, 23.314], [7.993, 4.823, 23.372], [9.742, 5.139, 21.551], [6.508, 1.306, 17.275], [6.248, 8.923, 22.943], [9.739, 3.669, 22.943], [0.994, 10.066, 23.358], [0.951, 9.069, 15.367], [6.717, 9.549, 18.898], [10.079, 1.782, 14.695], [2.3, 3.763, 19.585], [0.964, 4.937, 15.577], [8.099, 10.123, 13.609], [7.134, 3.149, 16.156], [4.87, 4.037, 16.185], [0.079, 6.569, 17.426], [2.885, 3.715, 15.518], [6.819, 9.78, 10.52], [6.625, 2.775, 12.444], [0.836, 4.484, 11.682], [6.149, 6.696, 17.45], [8.04, 1.472, 14.47], [2.932, 5.257, 18.084], [4.995, 8.354, 14.67], [2.699, 0.513, 17.434]]}, "notes_on_the_results": {"known_limit": "Where our DFT code holds a lanthanide's 4f shell in the core, it uses pslibrary's PAW files with an added f projector. That projector was set by agreement with VASP, so a repeat in VASP isn't wholly independent. "}, "run_times": ["melt and quench of 2 cells with the learned potential PET-MAD, 64 runs (162 atoms): 2,277 to 5,205 s each on 4 vCPUs (AMD EPYC, Intel Xeon).", "r²SCAN relaxation in our DFT code, 122 runs (162 atoms): 187 to 1,549 s each on 16 vCPUs (AMD EPYC, Intel Xeon).", "HSE06 single point in our DFT code, 3 runs (162 atoms): 560 to 1,473 s each on 16 vCPUs (AMD EPYC, Intel Xeon)."]}